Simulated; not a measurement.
{"formula": "CsVI3", "space_group": "P6_3/mmc", "property": "infrared spectrum", "method": {"name": "r²SCAN+U+rVV10 (U = 1 eV on V), from the harmonic vibrations at Γ and the Born charges, with those charges from Berry phases, and with the electronic permittivity in HSE06", "program": "dft", "known_error": "In our tests of r²SCAN on 200 measured infrared and Raman lines of 41 crystals, half of the frequencies were within 1.6% and nine in ten within 7%, soft ones worst, but no intensity was compared with a measurement; none of those tests was on a magnet."}, "notes": ["In our tests HSE06's electronic permittivity was 5% below the measured one in MnO, and 7 to 25% below PBEsol+U's in four oxides.", "By symmetry, the optical modes are A1g + E1g + 3E2g, seen in Raman spectra alone; 2A2u + 3E1u, seen in infrared spectra alone; and A2g + 2B1g + B1u + 2B2u + 2E2u, seen in neither.", "Only a few kinds of bond are examined in naming a mode's motion, so it may also stretch others.", "The magnetic order has less symmetry than the atoms, and the modes are averaged over its domains, so any splitting that it causes is left out.", "The lines are at their harmonic, transverse frequencies. Stability away from Γ wasn't calculated. Intensities are areas, averaged over directions and for a mole of the formula as it's written. A relative one has the largest as 100, and is null where symmetry forbids the line. Brackets give the direction of the field that is absorbed. Only the main shares of the kinetic energy are given.", "The values leave out spin–orbit coupling.", "The remaining notes are on the crystal's structure and ground state.", "In our tests on five chlorides and bromides, the gap in r²SCAN with a U was up to 1.5 eV too narrow.", "r²SCAN+U+rVV10 can choose the wrong magnetic order, or give one to a crystal that really has none."], "caution": "Some of these results are doubtful; see the notes after them.", "structure": {"cell": {"a": 8.11, "c": 6.765}, "sites": [["Cs", "2c", "1/3", "2/3", 0.25], ["V", "2a", 0, 0, 0], ["I", "6h", 0.8358, 0.6716, 0.25]], "relaxed_in": "r²SCAN+U+rVV10 (U = 1 eV on V)", "starting_structure": "a measured one from the Crystallography Open Database"}, "values": {"infrared_active_lines": 5, "strongest_line_cm-1": 181, "its_intensity_km_per_mol": 100, "total_intensity_km_per_mol": 252, "highest_polar_longitudinal_frequency_cm-1": 213, "lines": [{"frequency_cm-1": 25, "symmetry": "A2g", "relative_intensity": null, "raman_active": false, "kinetic_energy": "I 100%"}, {"frequency_cm-1": 37, "symmetry": "B1g", "relative_intensity": null, "raman_active": false, "kinetic_energy": "Cs 99%"}, {"frequency_cm-1": 39, "symmetry": "E2g", "relative_intensity": null, "raman_active": true, "kinetic_energy": "Cs 84%, I 16%"}, {"frequency_cm-1": 40, "symmetry": "A2u (∥ c)", "relative_intensity": 17, "raman_active": false, "kinetic_energy": "Cs 76%, I 21%"}, {"frequency_cm-1": 47, "symmetry": "E1u (⊥ c)", "relative_intensity": 42, "raman_active": false, "kinetic_energy": "Cs 73%, I 23%"}, {"frequency_cm-1": 59, "symmetry": "B1u", "relative_intensity": null, "raman_active": false, "kinetic_energy": "I 100%"}, {"frequency_cm-1": 69, "symmetry": "E2g", "relative_intensity": null, "raman_active": true, "kinetic_energy": "I 84%, Cs 16%"}, {"frequency_cm-1": 75, "symmetry": "E1g", "relative_intensity": null, "raman_active": true, "kinetic_energy": "I 100%"}, {"frequency_cm-1": 76, "symmetry": "E2u", "relative_intensity": null, "raman_active": false, "kinetic_energy": "I 92%"}, {"frequency_cm-1": 78, "symmetry": "E1u (⊥ c)", "relative_intensity": 2, "raman_active": false, "kinetic_energy": "I 93%"}, {"frequency_cm-1": 90, "symmetry": "B2u", "relative_intensity": null, "raman_active": false, "kinetic_energy": "I 86%"}, {"frequency_cm-1": 97, "symmetry": "E2g", "relative_intensity": null, "raman_active": true, "kinetic_energy": "I 100%"}, {"frequency_cm-1": 104, "symmetry": "B1g", "relative_intensity": null, "raman_active": false, "kinetic_energy": "I 99%"}, {"frequency_cm-1": 123, "symmetry": "A1g", "relative_intensity": null, "raman_active": true, "kinetic_energy": "I 100%"}, {"frequency_cm-1": 179, "symmetry": "E2u", "relative_intensity": null, "raman_active": false, "kinetic_energy": "V 92%", "motion": "stretches V–I"}, {"frequency_cm-1": 181, "symmetry": "A2u (∥ c)", "relative_intensity": 100, "raman_active": false, "kinetic_energy": "V 88%", "motion": "stretches V–I"}, {"frequency_cm-1": 205, "symmetry": "E1u (⊥ c)", "relative_intensity": 90, "raman_active": false, "kinetic_energy": "V 84%, I 16%", "motion": "stretches V–I"}, {"frequency_cm-1": 209, "symmetry": "B2u", "relative_intensity": null, "raman_active": false, "kinetic_energy": "V 86%", "motion": "stretches V–I"}]}, "ground_state": {"method": "r²SCAN+U+rVV10", "program": "dft", "energy_above_hull_meV_per_atom": 0, "magnetic_order": "antiferromagnetic"}, "notes_on_the_results": {"notes": ["The second strongest line, at 205 cm⁻¹, is 90% as strong as the strongest, so a small error could make them change places.", "The Born charges, as means over directions and each element's atoms, are 1.43 for Cs, 1.49 for V and −0.97 for I. A line's dipole needn't follow from the mean Born charges, since their principal values run from 1.24 to 1.99 for V and from −1.25 to −0.57 for I."]}, "run_times": {"this_property": ["r²SCAN+U+rVV10 finite-difference Γ-point phonons with their ground state (20 atoms, 24 k-points, spin-polarised): 5.2 min on 16 vCPUs (AMD EPYC).", "r²SCAN+U+rVV10 single point with Berry-phase polarisation, 13 runs (20 atoms, 40 k-points, spin-polarised): 18 to 54 s each on 16 vCPUs (AMD EPYC), summing to 10 min.", "HSE06 single point (20 atoms, 8 k-points, spin-polarised): 43 s on 16 vCPUs (AMD EPYC).", "HSE06 DFPT permittivity and Born charges with their ground state (20 atoms, 8 k-points, further k-points of its own for the field's response, spin-polarised): 13 min on 32 vCPUs (AMD EPYC).", "Together these used 11 vCPU-hours."]}}